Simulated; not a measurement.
{"formula": "Ba2YGaS5", "space_group": "P-1", "property": "large polarons", "method": {"name": "r²SCAN+rVV10, by Fröhlich's model and Feynman's solution of it, from the band masses, the Born charges and the vibrations at Γ, with the response to a field in r²SCAN", "program": "dft", "known_error": "In our tests on six simple semiconductors and halides, the electrons' coupling lay within 20% of the value that follows from measurements in five (listed by Devreese, arXiv:cond-mat/0004497) and was half of it in CuCl (whose measured phonon we took from memory), and holes, edges of d or f bands and compounds of Pb, Bi or Po weren't tested."}, "notes": ["Masses are in electron masses, at the polar phonons' energy from each band edge, and α is the Fröhlich coupling. The model leaves out short-range forces, which can trap a carrier whatever its α.", "Here k is in the reciprocal vectors of the cell that is given.", "The remaining notes are on the crystal's structure and ground state.", "The gap in r²SCAN+rVV10 is typically 20 to 30% too narrow, by our tests."], "values": {"electron_frohlich_coupling": 1.96, "electron_polaron_binding_meV": 63, "electron_polaron_mass_m_e": 0.87, "hole_frohlich_coupling": 2.5, "hole_polaron_binding_meV": 82, "hole_polaron_mass_m_e": 1.7, "mean_longitudinal_polar_phonon_meV": 31}, "structure": {"cell": {"a": 7.045, "b": 8.379, "c": 9.061, "alpha": 103.61, "beta": 103.15, "gamma": 107.5}, "sites": [["Ba", "2i", 0.1306, 0.4755, 0.2878], ["Ba", "2i", 0.1659, 0.9916, 0.2967], ["Y", "2i", 0.4964, 0.2293, 0.9976], ["Ga", "2i", 0.3047, 0.3712, 0.6876], ["S", "2i", -0.0052, 0.2429, 0.4949], ["S", "2i", 0.209, 0.9119, 0.9469], ["S", "2i", 0.2153, 0.4079, 0.9239], ["S", "2i", 0.4819, 0.6478, 0.6893], ["S", "2i", 0.4876, 0.1892, 0.6866]], "relaxed_in": "r²SCAN+rVV10", "starting_structure": "a guess, made by putting other elements into another crystal's structure, and relaxing or resizing it with learned potentials"}, "ground_state": {"method": "r²SCAN+rVV10", "program": "dft", "energy_above_hull_meV_per_atom": 0, "magnetic_order": "none"}, "notes_on_the_results": {"notes": ["ε∞ is 4.97 and ε₀ is 11.9, and 1/ε∞ − 1/ε₀, as a mean over directions, is 0.117. The longitudinal polar modes that screen most lie between 16 and 46 meV.", "Electrons, at the zone-boundary point k = (0.5, 0, −0.5): the conductivity mass is 0.58, and α uses ⟨√m⟩² = 0.62. Summed over the polar modes, α is 1.96, and with a mean phonon of 31 meV the length √(ħ/2mω) is 14.1 Å. The polaron is bound by 62.9 meV, and its mass is 0.87. By direction and band, the masses run from about 0.36 to 1.2 or more, so one mass stands for them only roughly.", "Holes, at Γ: the conductivity mass is 0.76, and α uses ⟨√m⟩² = 1.0. Summed over the polar modes, α is 2.50, and with a mean phonon of 32 meV the length √(ħ/2mω) is 10.9 Å. The polaron is bound by 81.8 meV, and its mass is 1.7. With the band's anisotropy, the coupling is taken to add to the polaron's mass as α = 3.55 would in a round band. By direction and band, the masses run from about 0.30 to 2.4 or more, so one mass stands for them only roughly."]}, "run_times": {"this_property": ["r²SCAN+rVV10 finite-difference Γ-point phonons with their ground state (18 atoms, 36 k-points): 8.1 min on 16 vCPUs (AMD EPYC).", "r²SCAN DFPT permittivity and Born charges with their ground state (18 atoms, 36 k-points, further k-points of its own for the field's response): 1.9 min on 16 vCPUs (Intel Xeon).", "r²SCAN+rVV10 single point with band energies, 2 runs (18 atoms, 36 k-points, bands at 189 k-points): 14 to 33 s each on 16 vCPUs.", "Together these used 2.9 vCPU-hours."]}}